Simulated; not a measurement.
{"formula": "Ca2MnNbO6", "space_group": "P2_1/m", "property": "Bader charges", "method": {"name": "r²SCAN+U (U = 1.7 eV on Mn), with Bader's analysis of the density", "program": "our DFT code", "known_error": "In our tests on over 100 crystals, our DFT code's and VASP's mean charges of an element differed by 0.01 e in the median, and by about 0.3 e at most, in perchlorates, where our DFT code's match a calculation with all the electrons."}, "notes": ["A Bader charge is not an oxidation state: in a salt it's usually smaller, and in an alloy it also counts how the atoms share the space.", "Our own script averages the atoms' charges, and gives any maximum of the density on a bond between two like atoms of a non-metal or metalloid to those atoms.", "The remaining notes are on the crystal's structure and ground state.", "In our tests on oxides, the gap in r²SCAN with a U missed measured ones by 0.5 eV on average, and was about as often too wide as too narrow.", "r²SCAN+U can choose the wrong magnetic order, or give one to a crystal that really has none."], "structure": {"cell": {"a": 5.452, "b": 7.629, "c": 5.677, "beta": 93.92}, "sites": [["Ca", "2e", 0.0063, 0.25, 0.4319], ["Ca", "2e", 0.4829, 0.25, 0.9514], ["Mn", "2a", 0, 0, 0], ["Nb", "2d", 0.5, 0, 0.5], ["O", "2e", 0.5985, 0.25, 0.5295], ["O", "2e", 0.908, 0.25, 0.0244], ["O", "4f", 0.2188, 0.0477, 0.6853], ["O", "4f", 0.2959, 0.0479, 0.2015]], "relaxed_in": "r²SCAN+U (U = 1.7 eV on Mn)", "starting_structure": "a calculated one from the Open Quantum Materials Database"}, "values": {"mean_charges_e": {"Ca": 1.6, "Mn": 1.84, "Nb": 2.84, "O": -1.31}, "mean_basin_volumes_Å3": {"Ca": 11.4, "Mn": 8.1, "Nb": 8.7, "O": 13.0}}, "ground_state": {"method": "r²SCAN+U", "program": "our DFT code", "energy_above_hull_meV_per_atom": 14, "magnetic_order": "antiferromagnetic"}, "run_times": {"this_property": ["Our DFT code, r²SCAN+U single point with Bader charges (40 atoms, 84 k-points, spin-polarised): 49 s on 16 vCPUs (AMD EPYC)."]}}